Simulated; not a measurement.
{"formula": "WO2F2", "space_group": "Pmc2_1", "property": "Bader charges", "method": {"name": "r²SCAN+rVV10, with Bader's analysis of the density", "program": "our DFT code", "known_error": "In our tests on over 100 crystals, our DFT code's and VASP's mean charges of an element differed by 0.01 e in the median, and by about 0.3 e at most, in perchlorates, where our DFT code's match a calculation with all the electrons."}, "notes": ["A Bader charge is not an oxidation state: in a salt it's usually smaller, and in an alloy it also counts how the atoms share the space.", "Our own script averages the atoms' charges, and gives any maximum of the density on a bond between two like atoms of a non-metal or metalloid to those atoms.", "The values leave out spin–orbit coupling.", "The remaining notes are on the crystal's structure and ground state.", "The gap in r²SCAN+rVV10 is typically 20 to 30% too narrow, by our tests."], "structure": {"cell": {"a": 6.459, "b": 3.878, "c": 7.67}, "sites": [["W", "2a", 0, 0.0539, 0], ["O", "2a", 0, 0.0052, 0.2284], ["O", "2a", 0, 0.496, 0.481], ["F", "4c", 0.2798, 0.0186, 0.4654]], "relaxed_in": "r²SCAN+rVV10", "starting_structure": "a calculated one from the Materials Project"}, "values": {"mean_charges_e": {"W": 3.26, "O": -1.03, "F": -0.6}, "mean_basin_volumes_Å3": {"W": 8.9, "O": 15.3, "F": 16.1}}, "ground_state": {"method": "r²SCAN+rVV10", "program": "our DFT code", "energy_above_hull_meV_per_atom": 60, "magnetic_order": "none"}, "notes_on_the_results": {"notes": ["The basins leave out 25% of the cell, where the density is under 0.001 electrons per bohr³.", "The remaining notes are on the crystal's structure and ground state.", "The crystal lies 60 meV per atom above another structure of this formula, one from the Materials Project in space group Cmcm."]}, "run_times": {"this_property": ["Our DFT code, r²SCAN+rVV10 single point with Bader charges (10 atoms, 200 k-points): 27 s on 4 vCPUs (AMD EPYC)."]}}